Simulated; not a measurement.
{"formula": "Ca3Ir2Zn9", "space_group": "Immm", "property": "Bader charges", "method": {"name": "r²SCAN, with Bader's analysis of the density", "program": "our DFT code", "known_error": "In our tests on over 100 crystals, our DFT code's and VASP's mean charges of an element differed by 0.01 e in the median, and by about 0.3 e at most, in perchlorates, where our DFT code's match a calculation with all the electrons."}, "notes": ["Sites are numbered by element in the order of the structure's list, and are given only where an element's atoms differ by 0.05 e or more.", "A Bader charge is not an oxidation state: in a salt it's usually smaller, and in an alloy it also counts how the atoms share the space.", "Our own script averages the atoms' charges, and gives any maximum of the density on a bond between two like atoms of a non-metal or metalloid to those atoms.", "Electrons between the atoms, as in an electride, count as an atom's unless the density has a maximum there.", "The values leave out spin–orbit coupling."], "values": {"mean_charges_e": {"Ca": 1.38, "Ir": -1.25, "Zn": -0.18}, "charges_of_unlike_sites_e": {"Zn1": 0.13, "Zn2": -0.14, "Zn3": -0.29}, "mean_basin_volumes_Å3": {"Ca": 13.5, "Ir": 23.8, "Zn": 17.8}}, "structure": {"cell": {"a": 4.245, "b": 9.112, "c": 12.85}, "sites": [["Ca", "2a", 0, 0, 0], ["Ca", "4i", 0, 0, 0.3045], ["Ir", "4h", 0, 0.1841, 0.5], ["Zn", "2d", 0.5, 0, 0.5], ["Zn", "8l", 0, 0.2791, 0.1195], ["Zn", "8l", 0, 0.3554, 0.3385]], "relaxed_in": "r²SCAN", "starting_structure": "a calculated one from the Open Quantum Materials Database"}, "ground_state": {"method": "r²SCAN", "program": "our DFT code", "energy_above_hull_meV_per_atom": 35, "magnetic_order": "none"}, "run_times": {"this_property": ["Our DFT code, r²SCAN single point with Bader charges (14 atoms, 400 k-points): 18 s on 16 vCPUs (AMD EPYC)."]}}